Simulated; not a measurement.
{"formula": "RuVSe4", "space_group": "P1", "property": "orbital make-up of the electronic states", "method": {"name": "r²SCAN+rVV10, with Löwdin's projections of the states", "program": "our DFT code", "known_error": "In our tests on 61 crystals, our DFT code and VASP agreed within 0.05 eV on a centre and 1 point on a share nine times in ten, but another choice of orbitals often changes a share by 10 to 60% of itself, and typically moves a centre by 0.1 eV, or by 0.3 for an early metal's d and 0.7 for a metal's p."}, "notes": ["Our DFT code projects the states on free atoms' orbitals, made orthogonal by Löwdin's method, and our own script averages over energy, so counts and shares are approximate.", "A shell's centre is the mean energy of the middle 80% of its filled states, over all its element's atoms, and its marks are the means around their 10% and 90% points. Its count includes its share of the bonds, so a formally empty shell has one too.", "Energies are from the Fermi level, and states are counted down to −12 eV, or −17 for V 3d and Se 4p. A shell may have gaps between its marks, so its centre is a mean and needn't be a level. Weight in a distant band can pull a mark far out, and the centre too.", "Densities of states are of both spins, and are converged to about 5%, except beside narrow peaks and in dips. Those at the Fermi level are averaged over about 0.1 eV, so beside a steep edge they take in its tail.", "The rest of the states lies in shells that aren't named, such as most elements' outer s, or in no orbital, as between the atoms. Most metals' empty p shells aren't projected on, so their neighbours' counts and shares take in part of that weight.", "These states are calculated without spin–orbit coupling, which would split Se 4p."], "caution": "The crystal's structure or ground state is in some doubt; see the notes after the results.", "values": {"filled_shells": {"Ru 4d": {"electrons_per_atom": 6.9, "centre_eV": -3.2, "lower_mark_eV": -5.5, "upper_mark_eV": -1.1}, "V 3d": {"electrons_per_atom": 3.8, "centre_eV": -2.54, "lower_mark_eV": -6.2, "upper_mark_eV": -0.7}, "Se 4p": {"electrons_per_atom": 4.3, "centre_eV": -3.52, "lower_mark_eV": -5.8, "upper_mark_eV": -1.2}}, "states_at_the_fermi_level_per_eV_per_atom": 0.15, "mean_states_per_eV_per_atom_in_ranges_from_the_fermi_level": {"−1.5 to 0 eV": 0.55, "−0.3 to 0 eV": 0.18, "0 to 0.3 eV": 0.27, "0 to 1.5 eV": 0.68}, "shares_at_the_fermi_level_percent": {"Se 4p": 47, "V 3d": 40, "Ru 4d": 10, "the rest": 3}, "states_at_the_fermi_level_per_eV_per_atom_of_its_element": {"Ru 4d": 0.091, "V 3d": 0.37, "Se 4p": 0.11}}, "structure": {"cell": {"a": 5.867, "b": 6.633, "c": 6.88, "alpha": 104.23, "beta": 110.77, "gamma": 90.05}, "sites": [["Ru", "1a", 0, 0, 0], ["Ru", "1a", 0.0008, 0.5652, 0.0039], ["V", "1a", 0.4036, 0.2864, 0.0184], ["V", "1a", 0.4043, 0.7865, 0.018], ["Se", "1a", 0.0108, 0.2194, 0.7494], ["Se", "1a", 0.023, 0.7068, 0.7169], ["Se", "1a", 0.4109, 0.1045, 0.2868], ["Se", "1a", 0.4131, 0.606, 0.2882], ["Se", "1a", 0.5398, 0.9761, 0.7996], ["Se", "1a", 0.5416, 0.4862, 0.8012], ["Se", "1a", 0.8735, 0.8453, 0.2394], ["Se", "1a", 0.8816, 0.3324, 0.2032]], "relaxed_in": "r²SCAN+rVV10", "starting_structure": "a calculated one from the Alexandria database"}, "ground_state": {"method": "r²SCAN+rVV10", "program": "our DFT code", "energy_above_hull_meV_per_atom": 46, "magnetic_order": "none"}, "notes_on_the_results": {"notes": ["Within 1.5 eV of the Fermi level the density of states, per eV and atom and averaged over about 0.1 eV, is highest (1.26) at +1.25 eV. Within 1.5 eV of the Fermi level it is lowest (0.14) at −0.05 eV.", "The remaining notes are on the crystal's structure and ground state.", "The crystal's relaxation began in space group Cm with 6 atoms in the primitive cell, and didn't keep that symmetry."]}, "run_times": {"this_property": ["Our DFT code, r²SCAN+rVV10 single point with density of states (12 atoms, 252 k-points, 1,452-point k-mesh for the density of states): 3.5 min on 16 vCPUs (Intel Xeon)."]}}